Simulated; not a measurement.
{"formula": "Sr3Al3TaSi2O14", "space_group": "P321", "property": "Pockels effect", "method": {"name": "r²SCAN perturbation theory for χ⁽²⁾, the Raman tensors, the Born charges and the vibrations at Γ, in a clamped cell at 0 K and at low optical frequency", "program": "The DFT code, with our own scripts for combining those by Veithen, Gonze and Ghosez's formula", "known_error": "In our tests on ten bulk crystals with gaps over 1.5 eV in r²SCAN, a main entry was typically 16% from the measured one and 0.6 to 1.3 times it, but three or four times off against films of AlN and GaN, and other entries were rougher."}, "notes": ["r is in Voigt's notation, with x along a and z along c. Symmetry gives the entries that aren't listed, and all change sign in the inverted crystal.", "Each largest value is over all polarisations of the light and directions of the field. The field's sense, which isn't given, is the one that makes r positive, and its parts' signs follow that.", "A field E changes the refractive index n by −n³rE/2.", "A direction in square brackets is a lattice vector's.", "The values leave out spin–orbit coupling.", "The remaining notes are on the crystal's structure and ground state.", "In a wide-gap oxide of Ti, V, Nb, Ta, Mo or W, the gap in r²SCAN is typically 0 to 15% below the measured edge of absorption, by our tests."], "structure": {"cell": {"a": 8.234, "c": 5.006}, "sites": [["Sr", "3e", 0.4263, 0, 0], ["Al", "3f", 0.742, 0, 0.5], ["Ta", "1a", 0, 0, 0], ["Si", "2d", "1/3", "2/3", 0.4711], ["O", "2d", "1/3", "2/3", 0.79], ["O", "6g", 0.1032, 0.2231, 0.7638], ["O", "6g", 0.1651, 0.694, 0.3415]], "relaxed_in": "r²SCAN", "starting_structure": "a calculated one from the Materials Cloud three-dimensional crystals database, as copied in the data set Massive Atomic Diversity"}, "values": {"largest_r_pm_per_V": 0.71, "largest_n3r_pm_per_V": 3.7, "largest_n3r_over_the_permittivity_along_the_field_pm_per_V": 0.37, "of_the_largest_r": {"light_polarised": "at θ = 87° from z and φ = −30° from x", "field": "along [110]", "electrons_part_pm_per_V": 0.35, "ions_part_pm_per_V": 0.36, "clamped_permittivity_along_the_field": 10.1, "vibrations_that_give_most": [{"frequency_cm-1": 203, "part_pm_per_V": 0.42, "kinetic_energy": "71% on O, 14% on Si and 11% on Sr"}, {"frequency_cm-1": 143, "part_pm_per_V": -0.25, "kinetic_energy": "47% on O, 25% on Sr and 16% on Al"}]}, "r_pm_per_V": {"r11": 0.71, "r41": -0.04}, "electrons_parts_pm_per_V": {"r11": 0.35, "r41": 0.0}, "ions_parts_pm_per_V": {"r11": 0.36, "r41": -0.04}, "refractive_indices_for_light_polarised": {"across c": 1.734, "along c": 1.762}}, "ground_state": {"method": "r²SCAN", "program": "dft", "energy_above_hull_meV_per_atom": 0, "magnetic_order": "none"}, "notes_on_the_results": {"notes": ["The electrons' response keeps r²SCAN's own gap, which is about 5.3 eV on its k-mesh, though a mesh can miss the band edges. The cell is clamped, as above its acoustic resonances, so the part that a piezoelectric strain adds is left out.", "The product n³r is largest for about the same light and field as r.", "The ratio of n³r to the clamped permittivity along the field is largest for about the same light and field as r."]}, "run_times": {"this_property": ["r²SCAN DFPT Raman tensors and χ⁽²⁾ with their ground state (23 atoms, 12 k-points, 36-point k-mesh for the density and further k-points of its own for the field's response): 64 s on 16 vCPUs (AMD EPYC).", "r²SCAN DFPT Γ-point phonons, permittivity and Born charges with their ground state (23 atoms, 36 k-points, further k-points of its own for the field's response): 54 s on 16 vCPUs (AMD EPYC).", "Together these used 31 vCPU-minutes."]}}